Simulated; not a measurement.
{"formula": "C16H12O2S", "space_group": "P-1", "property": "band gap", "method": {"name": "HSE06, without phonons or spin–orbit coupling, but for the values that name the coupling", "program": "dft", "known_error": ""}, "notes": ["HSE06's band edges were sought on its k-mesh, at points where the ground state's bands lie at or near their edges, and where its own levels pointed to a narrower gap. So a place that symmetry doesn't fix is usually taken from those bands, and is only rough.", "Coordinates of k are in the reciprocal axes of the conventional cell."], "values": {"band_gap_eV": 3.45, "gap_type": "indirect", "valence_top_at": "zone-boundary point k = (0, 0, 0.5)", "conduction_bottom_at": "zone-boundary point k = (0.5, 0.5, 0)", "least_direct_gap_eV": 3.56, "least_direct_gap_at": "near k = (0.18, 0.27, 0.07)", "band_gap_with_spin_orbit_eV": 3.45}, "structure": {"cell": {"a": 7.509, "b": 9.372, "c": 9.352, "alpha": 86.83, "beta": 75.39, "gamma": 70.28}, "sites": [["C", "2i", 0.0133, 0.0715, 0.2965], ["C", "2i", 0.0588, 0.2642, 0.4907], ["C", "2i", 0.1171, 0.6973, 0.5501], ["C", "2i", 0.137, 0.7945, 0.6477], ["C", "2i", 0.1868, 0.0341, 0.3395], ["C", "2i", 0.2092, 0.1305, 0.4363], ["C", "2i", 0.2052, 0.5447, 0.157], ["C", "2i", 0.2176, 0.6876, 0.1449], ["C", "2i", 0.2317, 0.3061, 0.0455], ["C", "2i", 0.2415, 0.4542, 0.0304], ["C", "2i", 0.2646, 0.7466, 1.0048], ["C", "2i", 0.2712, 0.2154, 0.9235], ["C", "2i", 0.2935, 0.5107, 0.886], ["C", "2i", 0.3019, 0.6607, 0.8788], ["C", "2i", 0.3237, 0.2702, 0.7815], ["C", "2i", 0.3357, 0.4135, 0.7624], ["H", "2i", -0.0087, -0.0018, 0.2219], ["H", "2i", 0.0789, 0.3382, 0.5658], ["H", "2i", 0.1712, 0.4964, 0.2644], ["H", "2i", 0.1923, 0.7545, 0.2432], ["H", "2i", 0.1944, 0.2656, 0.1561], ["H", "2i", 0.2373, 0.5954, 0.505], ["H", "2i", 0.2757, 0.8591, 0.994], ["H", "2i", 0.2647, 0.1015, 0.9345], ["H", "2i", 0.3058, 0.9307, 0.2969], ["H", "2i", 0.3458, 0.1016, 0.4679], ["H", "2i", 0.3572, 0.1973, 0.6854], ["H", "2i", 0.3835, 0.4492, 0.6519], ["O", "2i", 0.3715, 0.8933, 0.7422], ["O", "2i", 0.4883, 0.3544, 0.3978], ["S", "2i", 0.3534, 0.7506, 0.7088]], "relaxed_in": "r²SCAN+rVV10", "starting_structure": "a measured one from the Crystallography Open Database"}, "ground_state": {"method": "r²SCAN+rVV10", "program": "dft", "energy_above_hull_meV_per_atom": 203, "band_gap_eV": 2.81, "magnetic_order": "none"}, "notes_on_the_results": {"notes": ["Spin–orbit coupling doesn't change the gap in r²SCAN on this structure, and so is taken not to change HSE06's.", "The remaining notes are on the crystal's structure and ground state.", "Its volume ends 7% smaller than in the measured structure from which it began. The calculation leaves out thermal and zero-point expansion."]}, "run_times": {"this_property": ["HSE06 single point with band energies (62 atoms, 18 k-points, bands at 7 k-points): 56 s on 32 vCPUs (Intel Xeon).", "r²SCAN single point, 2 runs (62 atoms): 17 s (18 k-points) and 28 s (75 k-points) on 16 vCPUs (Intel Xeon).", "r²SCAN single point with band energies, 3 runs (62 atoms, 18 k-points): from 8 s (bands at 30 k-points) to 33 s (bands at 78 k-points) on 16 vCPUs, summing to 51 s.", "r²SCAN+SOC single point with band energies (62 atoms, 18 k-points, with a search for the band edges over many further k-points): 30 s on 16 vCPUs (Intel Xeon).", "Together these used 63 vCPU-minutes.", "Of these, the runs added for a study of the band edges with spin–orbit coupling (methods run: r²SCAN, r²SCAN+SOC) used 34 vCPU-minutes.", "A calculation may also rest on runs that weren't added for it."]}}